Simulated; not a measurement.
{"formula": "(BIBr2)(BI3)", "space_group": "Pm", "property": "refractive index and optical absorption", "method": {"name": "r²SCAN+rVV10 by independent particles, moved to HSE06's gap, without excitons, local fields, phonons or spin–orbit coupling", "program": "dft", "known_error": "In our tests on three crystals of molecules or rare-gas atoms the refractive index was 6 to 9% too high, partly because their relaxed cells are denser than the measured ones."}, "notes": ["Local fields, which are strong in a molecule or a molecular ion, would lower the index most along its bonds, and can halve the birefringence. If p, d or f levels of I form a band edge, spin–orbit coupling mixes them, which can brighten a weak or forbidden transition, though not one that parity forbids, and can shrink the spread between polarisations.", "The onsets rest on HSE06's gap, which is too narrow in such crystals, and leave out excitons, which lower a real edge and so take back much of that error, or reverse it. In our two tests, that gap lay 0.3 and 0.4 eV above the measured edge of absorption.", "Coordinates of k are in the reciprocal axes of the conventional cell.", "The remaining notes are on the crystal's structure and ground state.", "In a crystal of molecules, the gap in r²SCAN+rVV10 was typically 35 to 45% narrower than by G₀W₀ in our tests.", "With spin–orbit coupling a gap in r²SCAN+rVV10 is usually too narrow, so it needn't be nearer the real one than the gap without."], "caution": "Some of these results are doubtful; see the notes after them.", "structure": {"cell": {"a": 6.841, "b": 7.053, "c": 6.881, "beta": 119.87}, "sites": [["B", "1a", 0, 0, 0], ["B", "1b", 0.3349, 0.5, 0.6722], ["I", "1a", -0.0156, 0, 0.685], ["I", "1a", 0.317, 0, 0.299], ["I", "1a", 0.6979, 0, 0.0149], ["I", "1b", 0.0155, 0.5, 0.3755], ["Br", "1b", 0.3524, 0.5, 0.9573], ["Br", "1b", 0.6031, 0.5, 0.6534]], "relaxed_in": "r²SCAN+rVV10", "starting_structure": "a calculated one from the Open Quantum Materials Database"}, "values": {"refractive_index_at_long_wavelengths": 1.94, "electronic_permittivity": 3.78, "refractive_index_at_589_nm": 2.01, "refractive_index_at_589_nm_by_polarisation": {"along b": 1.76, "at 29° from a": 2.1, "at 58° from c": 2.15}, "birefringence_at_long_wavelengths": 0.336, "birefringence_at_589_nm": 0.39, "abbe_number": 18, "onset_of_direct_absorption_at_1_per_μm_eV": 3.94, "onset_above_band_gap_eV": 0.42, "onset_of_direct_absorption_at_10_per_μm_eV": 4.14, "direct_absorption_at_589_nm_per_μm": 0, "efficiency_of_an_ideal_solar_cell_0.5_μm_thick_by_direct_absorption_percent": 0.1}, "ground_state": {"method": "r²SCAN+rVV10", "program": "dft", "energy_above_hull_meV_per_atom": 8, "magnetic_order": "none"}, "notes_on_the_results": {"notes": ["Every transition is moved up by 0.65 eV, which makes the least direct gap 3.74 eV, as in HSE06. The band gap in HSE06 is 3.52 eV, and without phonons nothing is absorbed between the two.", "The transition across r²SCAN+rVV10's least direct gap, at the zone-boundary point k = (0, 0.5, 0), is forbidden or nearly so: its Kane energy 2|p|²/m is under 0.01 eV. The first transition at that point whose mean Kane energy is 1 eV or more lies 0.54 eV higher.", "Some polarisation reaches 1 per μm at 3.88 eV, and at 4.06 eV all of them do, a spread of 0.17 eV. The first polarisation lies at 4° from c and the last along b, 90° apart.", "Up to 11 eV, the mean ε₂, smoothed by 0.1 eV, has 6 peaks, of which the lowest in energy and the most prominent are 4.2 at 4.7 eV, 3.3 at 5.9 eV, 6.4 at 9.9 eV and 4.7 at 10.8 eV.", "Spin–orbit coupling, which is left out, narrows the least direct gap by 0.29 eV, and may move the onsets by as much."]}, "run_times": {"this_property": ["HSE06 single point with band energies (8 atoms, 32 k-points, bands at 7 k-points): 20 s on 16 vCPUs (Intel Xeon).", "r²SCAN+rVV10 single point with independent-particle optics (8 atoms, 60 k-points, 30-point k-mesh for the optics, 94 bands, k·p interpolation between the k-points): 1.7 min on 4 vCPUs (Intel Xeon).", "r²SCAN+rVV10 single point with independent-particle optics (8 atoms, 60 k-points, 1 k-point for the optics, 20 empty bands): 63 s on 4 vCPUs (Intel Xeon).", "Together these used 16 vCPU-minutes."]}}